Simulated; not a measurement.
{"formula": "Gd2Ge2O7", "space_group": "C2/m", "property": "effective masses", "method": {"name": "r²SCAN without spin–orbit coupling or phonons, as the bare bands' conductivity masses, averaged over each edge's carriers at 300 K", "program": "The DFT code and BoltzTraP2 26.3.1", "known_error": "We have no test on magnets or on bands as narrow as its holes', whose masses depend strongly on the functional, and whose real carriers often hop as small polarons."}, "notes": ["A carrier's mass is the harmonic mean over directions.", "The distance to the next band is the least at one k-point, among the states within 0.1 eV of the edge.", "Spin–orbit coupling on its heavy atoms can change the masses markedly.", "The moments are held in their order, which a real crystal may have lost at 300 K. Another order, even of nearly the same energy, can halve or double a heavy mass.", "The remaining notes are on the crystal's structure and ground state.", "The gap in r²SCAN is typically 20 to 30% too narrow, by our tests.", "r²SCAN can choose the wrong magnetic order, or give one to a crystal that really has none."], "caution": "The crystal's structure or ground state is in some doubt; see the notes after the results.", "values": {"electron_mass_mₑ": 0.49, "electron_masses_by_direction_mₑ": {"at 28° from c": 0.43, "along b": 0.52, "at 28° from the normal to the bc plane": 0.55}, "electron_density_of_states_mass_mₑ": 0.48, "effective_density_of_conduction_states_at_300_K_per_cm3": 8.4e+18, "conduction_bottom_at": "Γ", "distance_to_the_next_conduction_band_of_its_spin_eV": 0.53, "hole_mass_mₑ": 3.5, "hole_masses_by_direction_mₑ": {"at 26° from a": 1.7, "at 26° from the normal to the ab plane": 5.6, "along b": 10}, "hole_density_of_states_mass_mₑ": 5.5, "effective_density_of_valence_states_at_300_K_per_cm3": 3.3e+20, "valence_top_at": "Γ", "distance_to_the_next_valence_band_of_its_spin_eV": 0.13}, "structure": {"cell": {"a": 7.114, "b": 9.245, "c": 4.968, "beta": 101.85}, "sites": [["Gd", "4g", 0, 0.3043, 0], ["Ge", "4i", 0.2268, 0, 0.4124], ["O", "2c", 0, 0, 0.5], ["O", "4i", 0.3937, 0, 0.7232], ["O", "8j", 0.2405, 0.1559, 0.2171]], "relaxed_in": "r²SCAN", "starting_structure": "a calculated one from the Alexandria database"}, "ground_state": {"method": "r²SCAN", "program": "dft", "energy_above_hull_meV_per_atom": 18, "magnetic_order": "antiferromagnetic"}, "notes_on_the_results": {"notes": ["The remaining notes are on the crystal's structure and ground state.", "The crystal lies 18 meV per atom above another structure of this formula, one from OQMD in space group P4_12_12.", "Another structure of this formula, a measured one (COD 1528084) in space group P1, lies 11 meV per atom below the crystal."]}, "run_times": {"this_property": ["r²SCAN single point with band energies, 6 runs (11 atoms, 256 k-points, spin-polarised): from 11 s (bands at 1 k-point) to 40 s (bands at 320 k-points) on 16 vCPUs (AMD EPYC), summing to 2.6 min.", "BoltzTraP2, band interpolation and Boltzmann transport (11 atoms, 10 bands, 548 irreducible k-points): 12 s on 4 vCPUs (Intel Xeon).", "Together these used 43 vCPU-minutes."]}}